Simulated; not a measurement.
{"formula": "AgPd2(PO4)2", "space_group": "Fddd", "property": "relaxed structure and formation energy", "method": {"name": "r²SCAN", "program": "dft", "known_error": "On oxides and halides in our tests, it missed measured formation enthalpies by 0.07 eV per atom and volumes by 1% on average. Its competing phases and elements may have used one too. Put on one zero, their energies agreed within 0.13 meV per atom in nine of ten, but about one magnetic run in fifty ended in another state."}, "notes": ["A learned potential took the relaxation's first steps, and DFT finished it. No distortion of lower symmetry was looked for, except any that an order of spins or orbitals brings, so the crystal may be unstable against one.", "The hull is built from a list of measured and predicted phases of these elements, in the same method. Most of those were relaxed by a learned potential and then loosely by DFT, which in a few left the potential's cell as it was.", "In our tests the cohesive energies of 22 transition metals missed by 0.4 eV per atom on average, and a compound carries its elements' errors in proportion.", "The states at the Fermi level are averaged over about 0.1 eV.", "A label such as O1 counts that element's sites, in the structure's order.", "Our list of phases has no other structure of this formula, so none was compared.", "Without a U, r²SCAN can turn an insulating oxide or halide with moments into a metal.", "r²SCAN can give a metal moments that are too large, or that the real one lacks, and can choose the wrong order."], "values": {"formation_energy_eV_per_atom": -1.466, "energy_above_hull_meV_per_atom": 0, "cohesive_energy_eV_per_atom": 4.59, "band_gap_eV": 0.0, "states_at_fermi_level_per_eV_per_atom": 0.37, "unenhanced_sommerfeld_coefficient_mJ_per_K2_per_mol_of_atoms": 0.87, "density_g_per_cm3": 5.51, "volume_Å3_per_atom": 11.85, "magnetic_order": "ferromagnetic", "kind_of_order_is_decided_in_this_method": true, "net_moment_μB_per_formula_unit": 1.0, "dimensions_of_bonding": 3, "is_polar": false, "nearest_neighbours_Å": {"P–O": 1.53, "Pd–O": 2.0, "Ag–O": 2.29}, "neighbours": {"Ag": "8 O (4 at 2.29 and 4 at 2.75 Å) [4 more O at 3.18 Å]", "Pd": "4 O (2 at 2.00 and 2 at 2.02 Å) [PdO₄ square, angles 87 to 93°]", "P": "4 O (2 at 1.53 and 2 at 1.56 Å)", "O1": "1 P at 1.53 Å, 1 Pd at 2.00 Å (P–O–Pd 131°) and 1 Ag at 2.75 Å", "O2": "1 P at 1.56 Å, 1 Pd at 2.02 Å (P–O–Pd 124°) and 1 Ag at 2.29 Å"}, "shortest_distances_of_other_pairs_Å": {"Pd–Pd": 3.26, "Ag–Pd": 3.57}, "lowest_mixture_of_other_formulas": [{"formula": "Ag2PdP2O7", "space_group": "C2/c", "share_of_atoms": 0.462, "formation_energy_eV_per_atom": -1.544, "structure_is_from": "the Materials Project"}, {"formula": "PdP2O7", "space_group": "P2_1/c", "share_of_atoms": 0.385, "formation_energy_eV_per_atom": -1.712, "structure_is_by_analogy": true}, {"formula": "PdO", "space_group": "P4_2/mmc", "share_of_atoms": 0.154, "formation_energy_eV_per_atom": -0.586, "structure_is_from": "the Materials Project"}], "energy_above_that_mixture_meV_per_atom": -5}, "structure": {"origin_choice": 2, "cell": {"a": 6.929, "b": 11.041, "c": 16.104}, "sites": [["Ag", "8a", 0.125, 0.125, 0.125], ["Pd", "16d", 0.5, 0.5, 0.5], ["P", "16g", 0.125, 0.125, 0.3321], ["O", "32h", 0.0558, 0.3714, 0.2229], ["O", "32h", 0.1238, 0.0089, 0.3869]], "relaxed_in": "r²SCAN", "before_relaxation": {"source": "a guess, made by putting other elements into another crystal's structure, and relaxing or resizing it with learned potentials", "space_group": "Fddd", "origin_choice": 2, "cell": {"a": 6.926, "b": 11.274, "c": 16.032}, "sites": [["Ag", "8a", 0.125, 0.125, 0.125], ["Pd", "16d", 0.5, 0.5, 0.5], ["P", "16g", 0.125, 0.125, 0.3324], ["O", "32h", 0.0556, 0.3721, 0.2233], ["O", "32h", 0.125, 0.0111, 0.3871]]}}, "notes_on_the_results": {"notes": ["Through its 8 O, Ag shares edges with 4 Pd and 2 P, and corners with 4 P. Through its 4 O, Pd shares edges with 2 Ag, and corners with 4 P. Through its 4 O, P shares an edge with 1 Ag, and corners with 2 Ag and 4 Pd.", "The formation energy is relative to fcc Ag, fcc Pd (ferromagnetic in r²SCAN, unlike the real metal; the moments lower that metal by about 10 meV per Pd atom), black P (measured enthalpies usually start from red P or else from white P, which lies higher) and O₂ molecules.", "The relaxed crystal is itself among the listed phases, one built by analogy with a form of HgPd₂P₂O₈.", "Its Fermi level lies about 0.3 eV below a gap of about 0.8 eV, with 2 holes between them for every 26 atoms."]}, "run_times": {"relaxation_and_ground_state": ["The learned potential PET-MAD, first guess at the structure, which DFT may not use (26 atoms): 16 s on 4 vCPUs (AMD EPYC).", "r²SCAN single point, 2 runs (26 atoms): 19 s (84 k-points, light settings) and 30 s (32 k-points, spin-polarised) on 4 vCPUs (AMD EPYC).", "r²SCAN single point, 16 runs (spin-polarised): from 12 s (26 atoms, 84 k-points, light settings) to 80 s (26 atoms, 300 k-points) on 16 vCPUs (AMD EPYC), summing to 8.0 min.", "r²SCAN relaxation (26 atoms, 135 k-points, spin-polarised, 7 steps): 30 s on 16 vCPUs (AMD EPYC).", "r²SCAN single point with band energies, 2 runs (26 atoms, 300 k-points, spin-polarised): 61 s (bands at 19 k-points) and 68 s (bands at 132 k-points) on 16 vCPUs.", "Together these used 2.9 vCPU-hours."]}}